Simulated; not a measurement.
{"formula": "KBS2", "space_group": "R-3c", "property": "electronic permittivity and Born charges", "method": {"name": "HSE06 perturbation theory, with the ions held, on the structure from r²SCAN", "program": "dft", "known_error": "In our tests of HSE06 on 19 crystals without moments, the electronic permittivity was typically 2% from the measured one, and at worst 35% too low."}, "notes": ["Those differ slightly, which adds to the error of any difference between the runs, and can by itself fail a check.", "The indices and the reflectance, at normal incidence, hold well below the gap and above the vibrations, and the polarisability is by Clausius and Mossotti's relation. A single permittivity is a mean over directions, and the single index and the reflectance follow from the mean electronic permittivity. The principal indices are listed lowest first, and the birefringence is their spread.", "Tensors have x along a and y in the plane of a and b, and a Born tensor is that of the atom at its site's listed position, with a row for each direction of the field. An element's sites are numbered in the structure's order.", "The structure's stability wasn't tested in HSE06.", "The remaining notes are on the crystal's structure and ground state.", "The gap in r²SCAN is typically 20 to 30% too narrow, by our tests."], "caution": "Some of these results are doubtful; see the notes after them.", "values": {"electronic_permittivity": 3.27, "refractive_index": 1.81, "principal_refractive_indices": [1.581, 1.911, 1.911], "birefringence": 0.33, "reflectance_below_the_gap": 0.083, "electronic_polarisability_Å3_per_formula_unit": 10.2, "electronic_permittivity_tensor": [[3.65, 0, 0], [0, 3.65, 0], [0, 0, 2.5]], "born_charges_e": [{"site": "K", "mean": 1.24, "tensor": [[1.1, 0, 0], [0, 1.48, 0.05], [0, -0.02, 1.13]]}, {"site": "B", "mean": 1.45, "tensor": [[2.66, 0, 0], [0, 1.64, -0.03], [0, -0.01, 0.05]]}, {"site": "S1", "mean": -1.61, "tensor": [[-2.83, 0, 0], [0, -1.1, -0.03], [0, 0.02, -0.9]]}, {"site": "S2", "mean": -1.08, "tensor": [[-0.92, 0, 0], [0, -2.04, -0.05], [0, -0.03, -0.29]]}]}, "structure": {"cell": {"a": 15.622, "c": 8.484}, "sites": [["K", "18e", 0.4509, 0, 0.25], ["B", "18e", 0.1152, 0, 0.25], ["S", "18e", 0.2285, 0, 0.25], ["S", "18e", 0.8806, 0, 0.25]], "relaxed_in": "r²SCAN", "starting_structure": "a measured one from the Crystallography Open Database"}, "ground_state": {"method": "r²SCAN", "program": "dft", "energy_above_hull_meV_per_atom": 0, "magnetic_order": "none"}, "notes_on_the_results": {"notes": ["The field's k-mesh was a little too coarse. So HSE06's response is corrected by two thirds of the change that r²SCAN shows from that mesh to a converged one, since HSE06's electronic permittivity changed by about that share in our tests. Uncorrected, the mean electronic permittivity is 3.22."]}, "run_times": {"this_property": ["HSE06 single point (24 atoms, 4 k-points): 15 s on 16 vCPUs (AMD EPYC).", "HSE06 DFPT permittivity and Born charges with their ground state (24 atoms, 4 k-points): 4.1 min on 16 vCPUs (AMD EPYC).", "r²SCAN DFPT permittivity and Born charges with their ground state (24 atoms, 4 k-points): 83 s on 4 vCPUs (AMD EPYC).", "r²SCAN DFPT permittivity and Born charges with their ground state (24 atoms, 3×3×3 k-mesh, further k-points of its own for the field's response): 23 s on 16 vCPUs (AMD EPYC).", "Together these used 81 vCPU-minutes."]}}